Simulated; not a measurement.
{"formula": "Ca2GeS3", "space_group": "Immm", "property": "elastic stiffness", "method": {"name": "r²SCAN, from the stresses under strains of about 1% with the atoms relaxed, at 0 K", "program": "dft", "known_error": "In our tests of r²SCAN on semiconductors and insulators without moments, the bulk modulus was typically 6% from the measured one (167 crystals), and the shear modulus 4%, mostly too high (57)."}, "notes": ["The constants are the independent ones, in Voigt's notation, with x along a and y in the plane of a and b.", "The first three moduli are a polycrystal's, as Hill's means of Reuss's and Voigt's bounds, and they give the sound speeds and the Debye temperature. The hydrostatic bulk modulus is a single crystal's, in the limit of zero pressure. The minimum conductivity is Cahill's estimate of what vibrations alone would carry in the same solid fully disordered, at high temperature, and isn't the crystal's.", "An elastically stable crystal can still have unstable vibrations.", "The remaining notes are on the crystal's structure and ground state.", "The gap in r²SCAN is typically 20 to 30% too narrow, by our tests."], "values": {"bulk_modulus_GPa": 63.3, "shear_modulus_GPa": 40.8, "young_modulus_GPa": 101, "poisson_ratio": 0.23, "elastically_stable": true, "elastic_constants_GPa": {"C11": 115, "C12": 22.3, "C13": 50.4, "C22": 147, "C23": 22.8, "C33": 117, "C44": 29.6, "C55": 62.1, "C66": 30.0}, "density_g_per_cm3": 3.1, "hydrostatic_bulk_modulus_GPa": 63.3, "bulk_modulus_bounds_GPa": [63.3, 63.3], "shear_modulus_bounds_GPa": [38.5, 43.2], "universal_anisotropy_index": 0.62, "bulk_over_shear_modulus": 1.55, "young_moduli_along_x_y_z_GPa": [92.0, 141, 93.7], "linear_compressibilities_along_x_y_z_per_TPa": [5.42, 5.18, 5.2], "longitudinal_sound_speed_km_per_s": 6.16, "transverse_sound_speed_km_per_s": 3.63, "mean_sound_speed_km_per_s": 4.02, "debye_temperature_K": 426, "minimum_lattice_thermal_conductivity_W_per_m_K": 0.94}, "structure": {"cell": {"a": 3.977, "b": 5.61, "c": 11.949}, "sites": [["Ca", "4i", 0, 0, 0.3341], ["Ge", "2a", 0, 0, 0], ["S", "2d", 0.5, 0, 0.5], ["S", "4j", 0.5, 0, 0.1624]], "relaxed_in": "r²SCAN", "starting_structure": "a calculated one from the Alexandria database"}, "ground_state": {"method": "r²SCAN", "program": "dft", "energy_above_hull_meV_per_atom": 107, "magnetic_order": "none"}, "run_times": {"this_property": ["r²SCAN relaxation in a fixed cell for the elastic constants, 6 runs (6 atoms, 135 k-points, 3 steps): 9 to 11 s each on 4 vCPUs (AMD EPYC), summing to 59 s."]}}